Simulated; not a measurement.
{"formula": "Y2Pd3AgSn4", "space_group": "P-4m2", "property": "optical response and colour of a metal", "method": {"name": "r²SCAN", "program": "dft", "known_error": "In our tests on 21 metals, its reflectance near 633 nm missed the measured one by 4 percentage points in the median, but by 19 to 28 in copper, TiN and AuAl₂, and in an earlier test by 38 in VN."}, "notes": ["The spectrum is that of independent particles, without local fields or spin–orbit coupling. The free electrons' damping isn't calculated, but taken as 0.1 eV. The transitions between bands are smeared by 0.1 eV, and their lifetimes, which would smooth peaks and dips, are left out.", "A reflectance is a flat surface's at normal incidence, and the colour is that of its mirror reflection in daylight. They and ε are means over polarisations. The film is free-standing and has that mean ε, and the sunlight is AM1.5G. The sphere is far smaller than the wavelength, and a value for a range is a mean over photon energy.", "The lowest plasmon is taken as the first energy at which ε₁ rises through zero with an ε₂ under 2, or under 5 if that zero is sharp. The strongest peak of energy loss can lie far higher. Over 8 eV ε₁ often grazes zero, so the plasmon can be many eV wide, and another zero could have counted. Its energy hasn't been tested against measurement."], "structure": {"cell": {"a": 4.388, "c": 11.357}, "sites": [["Y", "2g", 0, 0.5, 0.2435], ["Pd", "1a", 0, 0, 0], ["Pd", "2g", 0, 0.5, 0.6352], ["Ag", "1b", 0.5, 0.5, 0], ["Sn", "1c", 0.5, 0.5, 0.5], ["Sn", "1d", 0, 0, 0.5], ["Sn", "2g", 0, 0.5, 0.8612]], "relaxed_in": "r²SCAN", "starting_structure": "a guess, made by putting other elements into a known structure and scaling its cell"}, "values": {"unscreened_plasma_energy_of_free_electrons_eV": 5.03, "least_unscreened_plasma_energy_over_polarisations_eV": 4.71, "polarisation_of_plasmon_and_onset": "none, as they are those of the mean ε", "lowest_plasmon_eV": 13.09, "interband_onset_eV": null, "reflectance_percent": {"450 nm": 44, "550 nm": 48, "633 nm": 55, "650 nm": 56}, "permittivity_at_633_nm": {"ε1": -4.9, "ε2": 13}, "interband_ε2": {"0.5 eV": 33, "0.75 eV": 33, "1 eV": 25, "1.25 eV": 19, "1.5 eV": 17, "2 eV": 12, "3 eV": 11, "5 eV": 7.1}, "plasmonic_quality_−ε1/ε2_at_633_nm": 0.38, "colour_CIELAB": {"L*": 75, "a*": 2, "b*": 4, "C*": 4}, "sunlight_absorbed_by_an_opaque_piece_percent": 41, "daylight_through_a_10_nm_film_percent": 35, "width_of_hyperbolic_range_eV": 0.0, "absorption_of_a_small_sphere_in_water_um2_per_um3": {"400 to 700 nm": 21, "700 to 1350 nm": 6.7}, "mean_interband_ε2_from_800_to_2500_nm": 25}, "ground_state": {"method": "r²SCAN", "program": "dft", "energy_above_hull_meV_per_atom": 60, "magnetic_order": "none"}, "notes_on_the_results": {"notes": ["The free electrons' plasma energy is 5.03 eV (5.2 across c and 4.7 along c). The mean ε₁ first rises through zero at 3.33 eV, but with an ε₂ of 9.5 that is too damped to count as a plasmon. The lowest zero that is sharp, or has little loss, is the plasmon at 13.09 eV.", "The mean ε₂ of the transitions between bands is already over 1 at 0.3 eV, the lowest energy that is looked at, so no onset is given. A clear window, in which it stays under 1 just above the plasmon, is looked for only where the plasmon lies under 5 eV.", "At 633 nm, by axis, ε is −6.5 + 15i across c and −1.6 + 9.4i along c. Depending on the polarisation, it reflects 59% across c and 45% along c, a contrast of 14 points.", "The absorption of a small sphere of it in water has no strong, clear peak between 0.5 and 5 eV, but rises to 64 μm² per μm³ by 5 eV. The sphere's plasmon needs ε₁ near −3.5 and a small ε₂.", "From 2.07 eV to 3.13 eV, ε₁ is negative for one polarisation and positive for another, and that is the widest of several such stretches. But to count as hyperbolic it has to be larger in size than ε₂ in both, and no such range is 0.05 eV wide. Within that stretch it comes nearest at 2.32 eV, where ε is −2.6 + 13i across c and 1.5 + 11i along c."]}, "run_times": {"this_property": ["r²SCAN single point with independent-particle optics (10 atoms, 294 k-points, 147-point k-mesh for the optics, 166 bands, k·p interpolation between the k-points): 98 s on 4 vCPUs (AMD EPYC)."]}}